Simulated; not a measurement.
{"formula": "C3H12F3N", "space_group": "Pnma", "property": "refractive index and optical absorption", "method": {"name": "r²SCAN+rVV10 by independent particles, moved to HSE06's gap, without excitons, local fields, phonons or spin–orbit coupling", "program": "dft", "known_error": "In our tests on three crystals of molecules or rare-gas atoms the refractive index was 6 to 9% too high, partly because their relaxed cells are denser than the measured ones."}, "notes": ["The onsets rest on HSE06's gap, which is too narrow in such crystals, and leave out excitons, which lower a real edge and so take back much of that error, or reverse it. In our two tests, that gap lay 0.3 and 0.4 eV above the measured edge of absorption.", "The remaining notes are on the crystal's structure and ground state.", "In a crystal of molecules, the gap in r²SCAN+rVV10 was typically 35 to 45% narrower than by G₀W₀ in our tests."], "values": {"refractive_index_at_long_wavelengths": 1.44, "electronic_permittivity": 2.07, "refractive_index_at_589_nm": 1.44, "refractive_index_at_589_nm_by_polarisation": {"along a": 1.44, "along b": 1.45, "along c": 1.44}, "birefringence_at_long_wavelengths": 0.01, "birefringence_at_589_nm": 0.01, "abbe_number": 97, "onset_of_direct_absorption_at_1_per_μm_eV": 9.77, "onset_above_band_gap_eV": 0.3, "onset_of_direct_absorption_at_10_per_μm_eV": 10.15, "direct_absorption_at_589_nm_per_μm": 0, "efficiency_of_an_ideal_solar_cell_0.5_μm_thick_by_direct_absorption_percent": 0.0}, "structure": {"cell": {"a": 10.406, "b": 9.217, "c": 6.206}, "sites": [["C", "4c", 0.0778, 0.25, 0.0377], ["C", "8d", 0.0673, 0.6176, 0.7197], ["H", "4c", 0.0047, 0.25, 0.912], ["H", "4c", 0.0827, 0.25, 0.3703], ["H", "8d", -0.0062, 0.023, 0.2596], ["H", "8d", 0.1088, 0.6193, 0.5588], ["H", "8d", 0.1433, 0.6183, 0.8399], ["H", "8d", 0.1369, 0.1529, 0.0261], ["H", "8d", 0.2487, 0.6382, 0.163], ["N", "4c", 0.0124, 0.25, 0.2507], ["F", "4c", 0.1812, 0.25, 0.5745], ["F", "8d", 0.1928, 0.5641, 0.2309]], "relaxed_in": "r²SCAN+rVV10", "starting_structure": "a calculated one from the Materials Project"}, "ground_state": {"method": "r²SCAN+rVV10", "program": "dft", "energy_above_hull_meV_per_atom": 80, "magnetic_order": "none"}, "notes_on_the_results": {"notes": ["Every transition is moved up by 1.36 eV, which makes the least direct gap 9.49 eV, as in HSE06. The band gap in HSE06 is 9.46 eV, and without phonons nothing is absorbed between the two.", "The transition across r²SCAN+rVV10's least direct gap, at Γ, is weak: its Kane energy 2|p|²/m is 0.20 eV, as a mean over polarisations (0.21 along a, 0.00 along b and 0.39 along c). That is summed over the 2 transitions within about 0.03 eV of the lowest. The first transition at that point whose mean Kane energy is 1 eV or more lies 0.36 eV higher.", "Some polarisation reaches 1 per μm at 9.64 eV, and at 9.85 eV all of them do, a spread of 0.21 eV. By axis, it is first reached at 9.64 eV along a, 9.85 eV along b and 9.74 eV along c.", "Up to 16 eV, the mean ε₂, smoothed by 0.1 eV, has peaks of 1.1 at 11.0 eV and 3.4 at 14.8 eV."]}, "run_times": {"this_property": ["HSE06 single point with band energies (76 atoms, 12 k-points, bands at 6 k-points): 41 s on 16 vCPUs (Intel Xeon).", "r²SCAN+rVV10 single point with independent-particle optics (76 atoms, 45 k-points, 287 bands, k·p interpolation between the k-points): 84 s on 16 vCPUs (Intel Xeon).", "r²SCAN+rVV10 single point with independent-particle optics (76 atoms, 45 k-points, 1 k-point for the optics, 136 empty bands): 29 s on 16 vCPUs (Intel Xeon).", "Together these used 41 vCPU-minutes."]}}